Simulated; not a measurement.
{"formula": "La2CoO5", "space_group": "P1", "property": "band gap", "method": {"name": "HSE06, without phonons or spin–orbit coupling", "program": "dft", "known_error": "In our tests on 44 magnetic insulators of 3d metals, HSE06 missed the measured gap, mostly an edge of absorption, by 0.7 eV on average, and was usually too wide."}, "notes": ["Whether the gap is direct is judged in the zone of the magnetic cell, which is twice as large as the crystal's primitive cell and folds its bands.", "The remaining notes are on the crystal's structure and ground state.", "r²SCAN+U can choose the wrong magnetic order, or give one to a crystal that really has none."], "caution": "The crystal's structure or ground state is in some doubt; see the notes after the results.", "structure": {"cell": {"a": 4.068, "b": 10.886, "c": 11.041, "alpha": 90.03, "beta": 90.58, "gamma": 90.44}, "sites": [["La", "1a", 0, 0, 0], ["La", "1a", -0.0032, 0.5627, 0.2787], ["La", "1a", 0.0072, 0.063, 0.6483], ["La", "1a", 0.4865, 0.29, 0.1481], ["La", "1a", 0.5008, 0.8532, 0.4268], ["La", "1a", 0.5015, 0.79, 0.7785], ["La", "1a", 0.5062, 0.3529, 0.5001], ["La", "1a", 0.9888, 0.5, 0.9266], ["Co", "1a", 0.4422, 0.7173, 0.0768], ["Co", "1a", 0.5538, 0.2176, 0.8501], ["Co", "1a", 0.9446, 0.6356, 0.5766], ["Co", "1a", 0.9481, 0.1359, 0.3498], ["O", "1a", 0.0055, 0.902, 0.8087], ["O", "1a", 0.0066, 0.9811, 0.4148], ["O", "1a", 0.0057, 0.2209, 0.4881], ["O", "1a", 0.0102, 0.4814, 0.5123], ["O", "1a", 0.0184, 0.6646, 0.0823], ["O", "1a", 0.4805, 0.3713, 0.9139], ["O", "1a", 0.4898, 0.7225, 0.2344], ["O", "1a", 0.4913, 0.6322, 0.9385], ["O", "1a", 0.4941, 0.4504, 0.3086], ["O", "1a", 0.499, 0.1324, 0.9881], ["O", "1a", 0.5029, 0.9509, 0.6183], ["O", "1a", 0.5069, 0.2235, 0.6925], ["O", "1a", 0.5076, 0.8718, 0.0124], ["O", "1a", 0.523, 0.6886, 0.582], ["O", "1a", 0.5241, 0.1878, 0.3443], ["O", "1a", 0.9731, 0.1639, 0.8445], ["O", "1a", 0.9897, 0.6299, 0.7342], ["O", "1a", 0.9866, 0.4022, 0.1179], ["O", "1a", 0.9898, 0.1304, 0.1924], ["O", "1a", 0.9977, 0.7207, 0.4385]], "relaxed_in": "r²SCAN+U (U = 2.3 eV on Co)", "starting_structure": "a calculated one from the Alexandria database"}, "values": {"band_gap_eV": 1.69, "gap_type": "indirect, but nearly direct", "least_direct_gap_eV": 1.71, "sizes_of_the_largest_moments_within_atomic_spheres_μB": {"Co": 2.3, "O": 0.19}}, "ground_state": {"method": "r²SCAN+U", "program": "dft", "energy_above_hull_meV_per_atom": 92, "band_gap_eV": 0.64, "magnetic_order": "antiferromagnetic", "kind_of_order_is_decided_in_this_method": false}, "notes_on_the_results": {"notes": ["The remaining notes are on the crystal's structure and ground state.", "Started from a learned potential's guess instead, DFT relaxes the crystal into another form, with space group P1 and 15.28 Å³ per atom, which is 4 meV per atom lower.", "The magnetic order is undecided, since the lowest states are too close to rank with confidence."]}, "run_times": {"this_property": ["HSE06 single point with band energies (64 atoms, 4 k-points, bands at 4 k-points, spin-polarised): 4.0 min on 32 vCPUs (AMD EPYC)."]}}